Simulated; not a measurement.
{"formula": "YRuIrSi2", "space_group": "I-4m2", "property": "optical response and colour of a metal", "method": {"name": "r²SCAN", "program": "dft", "known_error": "In our tests on 21 metals, its reflectance near 633 nm missed the measured one by 4 percentage points in the median, but by 19 to 28 in copper, TiN and AuAl₂, and in an earlier test by 38 in VN."}, "notes": ["The spectrum is that of independent particles, without local fields or spin–orbit coupling. The free electrons' damping isn't calculated, but taken as 0.1 eV. The transitions between bands are smeared by 0.1 eV, and their lifetimes, which would smooth peaks and dips, are left out.", "A reflectance is a flat surface's at normal incidence, and the colour is that of its mirror reflection in daylight. They and ε are means over polarisations. The film is free-standing and has that mean ε, and the sunlight is AM1.5G. The sphere is far smaller than the wavelength, and a value for a range is a mean over photon energy.", "The lowest plasmon is taken as the first energy at which ε₁ rises through zero with an ε₂ under 2, or under 5 if that zero is sharp. The strongest peak of energy loss can lie far higher. Over 8 eV ε₁ often grazes zero, so the plasmon can be many eV wide, and another zero could have counted. Its energy hasn't been tested against measurement."], "values": {"unscreened_plasma_energy_of_free_electrons_eV": 4.97, "least_unscreened_plasma_energy_over_polarisations_eV": 4.28, "polarisation_of_plasmon_and_onset": "along c", "lowest_plasmon_eV": 18.61, "interband_onset_eV": null, "reflectance_percent": {"450 nm": 40, "550 nm": 45, "633 nm": 47, "650 nm": 48}, "permittivity_at_633_nm": {"ε1": 5.2, "ε2": 15}, "interband_ε2": {"0.5 eV": 11, "0.75 eV": 24, "1 eV": 26, "1.25 eV": 13, "1.5 eV": 9.4, "2 eV": 15, "3 eV": 9.4, "5 eV": 9.1}, "colour_CIELAB": {"L*": 73, "a*": -2, "b*": 6, "C*": 6}, "sunlight_absorbed_by_an_opaque_piece_percent": 47, "daylight_through_a_10_nm_film_percent": 30, "width_of_hyperbolic_range_eV": 0.0, "absorption_of_a_small_sphere_in_water_um2_per_um3": {"400 to 700 nm": 19, "700 to 1350 nm": 7.0}, "mean_interband_ε2_from_800_to_2500_nm": 18}, "structure": {"cell": {"a": 4.116, "c": 9.71}, "sites": [["Y", "2a", 0, 0, 0], ["Ru", "2c", 0, 0.5, 0.25], ["Ir", "2d", 0, 0.5, 0.75], ["Si", "4e", 0, 0, 0.3724]], "relaxed_in": "r²SCAN", "starting_structure": "a calculated one from the Open Quantum Materials Database"}, "ground_state": {"method": "r²SCAN", "program": "dft", "energy_above_hull_meV_per_atom": 0, "magnetic_order": "none"}, "notes_on_the_results": {"notes": ["The free electrons' plasma energy is 4.97 eV (4.3 across c and 6.1 along c). The plasmon is given for light polarised along c, where the crystal conducts best. That polarisation's ε₁ first rises through zero at 2.60 eV, but with an ε₂ of 6.6 that is too damped to count as a plasmon. The lowest zero that is sharp, or has little loss, is the plasmon at 18.61 eV.", "Up to 8 eV, the mean ε₂ of the transitions between bands has local peaks of 27 at 0.9 eV and 15 at 2.3 eV. For light polarised along c, the ε₂ of the transitions between bands is already over 1 at 0.3 eV, the lowest energy that is looked at, so no onset is given. A clear window, in which it stays under 1 just above the plasmon, is looked for only where the plasmon lies under 5 eV.", "At 633 nm, by axis, ε is 9.0 + 19i across c and −2.6 + 7.8i along c.", "The absorption of a small sphere of it in water has no strong, clear peak between 0.5 and 5 eV, but rises to 39 μm² per μm³ by 5 eV. The sphere's plasmon needs ε₁ near −3.5 and a small ε₂.", "From 1.25 eV to 2.60 eV, ε₁ is negative for one polarisation and positive for another, and that is the widest of several such stretches. But to count as hyperbolic it has to be larger in size than ε₂ in both, and no such range is 0.05 eV wide. Within that stretch it comes nearest at 1.64 eV, where ε is 10 + 14i across c and −8.2 + 6.9i along c."]}, "run_times": {"this_property": ["r²SCAN single point with independent-particle optics (5 atoms, 864 k-points, 68 bands, k·p interpolation between the k-points): 38 s on 4 vCPUs (AMD EPYC)."]}}